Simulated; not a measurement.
{"formula": "YFe2Ga3", "space_group": "Cmcm", "property": "Bader charges", "method": {"name": "r²SCAN, with Bader's analysis of the density", "program": "our DFT code", "known_error": "In our tests on over 100 crystals, our DFT code's and VASP's mean charges of an element differed by 0.01 e in the median, and by about 0.3 e at most, in perchlorates, where our DFT code's match a calculation with all the electrons."}, "notes": ["Sites are numbered by element in the order of the structure's list, and are given only where an element's atoms differ by 0.05 e or more.", "A Bader charge is not an oxidation state: in a salt it's usually smaller, and in an alloy it also counts how the atoms share the space.", "Our own script averages the atoms' charges, and gives any maximum of the density on a bond between two like atoms of a non-metal or metalloid to those atoms.", "Electrons between the atoms, as in an electride, count as an atom's unless the density has a maximum there.", "The remaining notes are on the crystal's structure and ground state.", "r²SCAN puts the magnetic metals Cr, Fe and Co too low in energy beside many of their compounds, so one that has been made can seem unstable, most of all where that element is among its competing phases.", "r²SCAN can give a metal moments that are too large, or that the real one lacks, and can choose the wrong order."], "caution": "The crystal's structure or ground state is in some doubt; see the notes after the results.", "structure": {"cell": {"a": 9.644, "b": 8.209, "c": 5.052}, "sites": [["Y", "4c", 0, 0.1805, 0.25], ["Fe", "8e", 0.2809, 0, 0], ["Ga", "4c", 0, 0.5572, 0.25], ["Ga", "8g", 0.1889, 0.7724, 0.25]], "relaxed_in": "r²SCAN", "starting_structure": "a calculated one from the Alexandria database"}, "values": {"mean_charges_e": {"Y": 1.65, "Fe": -0.18, "Ga": -0.43}, "charges_of_unlike_sites_e": {"Ga1": -0.33, "Ga2": -0.48}, "mean_basin_volumes_Å3": {"Y": 17.1, "Fe": 14.7, "Ga": 17.8}}, "ground_state": {"method": "r²SCAN", "program": "our DFT code", "energy_above_hull_meV_per_atom": 127, "magnetic_order": "antiferromagnetic"}, "notes_on_the_results": {"notes": ["The remaining notes are on the crystal's structure and ground state.", "In its magnetic order, a distortion shifts atoms by up to 0.02 Å, which is averaged out in the structure that is given."]}, "run_times": {"this_property": ["Our DFT code, r²SCAN single point with Bader charges (24 atoms, 216 k-points, spin-polarised): 55 s on 16 vCPUs (AMD EPYC)."]}}